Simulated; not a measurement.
{"formula": "Hf6RuRh5", "space_group": "Cmmm", "property": "plasma frequency and Fermi velocity", "method": {"name": "r²SCAN", "program": "The DFT code and BoltzTraP2 26.3.1", "known_error": "In our tests on 28 metals, its plasma frequencies missed the measured ones by 13% in the median and were mostly too high, most of all in the magnets Fe and FeSn, at 1.7 and 2.6 times the measured."}, "notes": ["BoltzTraP2 interpolated the bands from 2940 irreducible k-points. The sums over the Fermi surface are at 300 K, without spin–orbit coupling. The plasma frequency is Drude's, unscreened. All electrons are taken to have one mean free path λ, which isn't calculated. Correlations that make electrons heavier are left out."], "values": {"plasma_frequency_eV": 5.41, "rms_fermi_velocity_1e5_m_per_s": 4.83, "resistivity_times_mean_free_path_1e-16_ohm_m2": 8.61, "lowest_plasma_frequency_eV": 4.82, "highest_plasma_frequency_eV": 5.68, "resistivity_times_mean_free_path_along_best_axis_1e-16_ohm_m2": 8.0, "resistivity_times_mean_free_path_along_worst_axis_1e-16_ohm_m2": 10.1}, "structure": {"cell": {"a": 4.643, "b": 13.933, "c": 6.361}, "sites": [["Hf", "4k", 0, 0, 0.2495], ["Hf", "8n", 0, 0.3339, 0.2495], ["Ru", "2b", 0.5, 0, 0], ["Rh", "2c", 0.5, 0, 0.5], ["Rh", "4i", 0, 0.1646, 0], ["Rh", "4j", 0, 0.1672, 0.5]], "relaxed_in": "r²SCAN", "starting_structure": "a calculated one from the Alexandria database"}, "ground_state": {"method": "r²SCAN", "program": "dft", "energy_above_hull_meV_per_atom": 66, "magnetic_order": "none"}, "notes_on_the_results": {"notes": ["The plasma frequency is 5.68 eV along a, 5.68 along b and 4.82 along c, with a root mean square of 5.41. On their own k-mesh, these sums have 0.82 states per eV and atom at the Fermi level.", "The resistivity times λ is 8.00 × 10⁻¹⁶ Ω m² along a, 8.05 along b and 10.1 along c, with a harmonic mean of 8.61."]}, "run_times": {"this_property": ["r²SCAN single point with band energies, 13 runs (12 atoms, 216 k-points): from 23 s (bands at 80 k-points) to 1.8 min (bands at 320 k-points) on 16 vCPUs, summing to 10 min.", "BoltzTraP2, band interpolation and Boltzmann transport, 5 runs (12 atoms): from 4 s (10 bands, 80 irreducible k-points) to 53 s (12 bands, 2,940 irreducible k-points) on 4 vCPUs (Intel Xeon), summing to 80 s.", "Together these used 2.9 vCPU-hours."]}}